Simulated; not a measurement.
{"formula": "Rb2Cd(CO3)2", "space_group": "R-3m", "property": "relaxed structure and formation energy", "method": {"name": "r²SCAN", "program": "dft", "known_error": "On oxides and halides in our tests, it missed measured formation enthalpies by 0.07 eV per atom and volumes by 1% on average. Its competing phases and elements may have used any of our builds. Put on one zero, their energies agreed within 0.13 meV per atom in nine of ten, but about one magnetic run in fifty ended in another state."}, "notes": ["A learned potential took the relaxation's first steps, and DFT finished it. No distortion of lower symmetry was looked for, except any that an order of spins or orbitals brings, so the crystal may be unstable against one.", "The hull is built from a list of measured and predicted phases of these elements, in the same method. Most of those were relaxed by a learned potential and then loosely by DFT, which in a few left the potential's cell as it was.", "The formation energy is relative to bcc Rb, hcp Cd, graphite and O₂ molecules.", "Our list of phases has no other structure of this formula, so none was compared.", "The gap in r²SCAN is typically 20 to 30% too narrow, by our tests."], "structure": {"cell": {"a": 5.425, "c": 18.507}, "sites": [["Rb", "6c", 0, 0, 0.2093], ["Cd", "3a", 0, 0, 0], ["C", "6c", 0, 0, 0.4059], ["O", "18h", 0.1374, 0.8626, 0.5924]], "relaxed_in": "r²SCAN", "before_relaxation": {"source": "a calculated one, made by putting other elements into a structure from the Materials Project or the Crystallography Open Database and relaxing it with the learned potential PET-OMat", "space_group": "R-3m", "cell": {"a": 5.475, "c": 19.397}, "sites": [["Rb", "6c", 0, 0, 0.2093], ["Cd", "3a", 0, 0, 0], ["C", "6c", 0, 0, 0.4048], ["O", "18h", 0.1375, 0.8625, 0.5933]]}}, "values": {"formation_energy_eV_per_atom": -1.704, "energy_above_hull_meV_per_atom": 9, "cohesive_energy_eV_per_atom": 4.87, "band_gap_eV": 3.39, "gap_is_direct": true, "least_direct_gap_eV": 3.39, "density_g_per_cm3": 4.26, "volume_Å3_per_atom": 14.29, "magnetic_order": "none", "dimensions_of_bonding": 3, "is_polar": false, "nearest_neighbours_Å": {"C–O": 1.29, "Cd–O": 2.3, "Rb–O": 2.88}, "neighbours": {"Rb": "9 O (6 at 2.88 and 3 at 3.10 Å), 4 C (3 at 3.27 and 1 at 3.64 Å) and 3 Rb at 3.51 Å [3 more C at 4.03 Å]", "Cd": "6 O at 2.30 Å [CdO₆ octahedron]", "C": "3 O at 1.29 Å and 4 Rb (3 at 3.27 and 1 at 3.64 Å)", "O": "1 C at 1.29 Å, 1 Cd at 2.30 Å (C–O–Cd 142°) and 3 Rb (2 at 2.88 and 1 at 3.10 Å)"}, "shortest_distances_of_other_pairs_Å": {"Rb–Cd": 3.87}, "lowest_mixture_of_other_formulas": [{"formula": "Rb2CO3", "space_group": "P2_1/c", "share_of_atoms": 0.545, "formation_energy_eV_per_atom": -1.885, "structure_is_from": "the Materials Project"}, {"formula": "CdCO3", "space_group": "R-3c", "share_of_atoms": 0.455, "formation_energy_eV_per_atom": -1.508, "structure_is_from": "the Materials Project"}], "energy_above_that_mixture_meV_per_atom": 9}, "notes_on_the_results": {"notes": ["Through its 6 O, Cd shares corners with 6 C. Through its 3 O, C shares corners with 3 Cd. That count leaves out Rb.", "No moments survive from a start with parallel spins.", "The band gap is direct, at Γ."]}, "run_times": {"relaxation_and_ground_state": ["r²SCAN single point, 2 runs (11 atoms): 11 s (245 k-points) and 15 s (108 k-points, spin-polarised) on 4 vCPUs (Intel Xeon).", "r²SCAN relaxation (11 atoms, 108 k-points, 6 steps): 11 s on 4 vCPUs (Intel Xeon 6975P-C).", "r²SCAN single point with band energies, 2 runs (11 atoms, 108 k-points): 8 s (bands at 60 k-points) and 15 s (bands at 13 k-points) on 4 vCPUs (AMD EPYC).", "Together these used 4.0 vCPU-minutes."]}}